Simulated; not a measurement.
{"formula": "K4(O2)6Br", "space_group": "Im-3", "property": "Bader charges", "method": {"name": "r²SCAN, with Bader's analysis of the density", "program": "our DFT code", "known_error": "In our tests on over 100 crystals, our DFT code's and VASP's mean charges of an element differed by 0.01 e in the median, and by about 0.3 e at most, in perchlorates, where our DFT code's match a calculation with all the electrons."}, "notes": ["A Bader charge is not an oxidation state: in a salt it's usually smaller, and in an alloy it also counts how the atoms share the space.", "Our own script averages the atoms' charges, and gives any maximum of the density on a bond between two like atoms of a non-metal or metalloid to those atoms.", "The remaining notes are on the crystal's structure and ground state.", "r²SCAN can choose the wrong magnetic order, or give one to a crystal that really has none."], "caution": "The crystal's structure or ground state is in some doubt; see the notes after the results.", "values": {"mean_charges_e": {"K": 0.88, "Br": -0.82, "O": -0.23}, "mean_basin_volumes_Å3": {"K": 20.8, "Br": 47.0, "O": 13.8}}, "structure": {"cell": {"a": 8.397}, "sites": [["K", "8c", 0.25, 0.25, 0.25], ["Br", "2a", 0, 0, 0], ["O", "24g", 0, 0.1212, 0.4249]], "relaxed_in": "r²SCAN", "starting_structure": "a calculated one from the Alexandria database"}, "ground_state": {"method": "r²SCAN", "program": "our DFT code", "energy_above_hull_meV_per_atom": 39, "magnetic_order": "ferrimagnetic", "kind_of_order_is_decided_in_this_method": false}, "notes_on_the_results": {"notes": ["The remaining notes are on the crystal's structure and ground state.", "The magnetic order is undecided, since the lowest states are too close to rank with confidence.", "The gap depends on the order: in r²SCAN and on the same k-points, another state, with opposed spins and no net moment, has a gap that is 0.30 eV wider.", "Where a spin is spread over several atoms, as here, the gap in r²SCAN was typically about half of HSE06's in our tests."]}, "run_times": {"this_property": ["Our DFT code, r²SCAN single point with Bader charges (17 atoms, 6×6×6 k-mesh, spin-polarised): 15 s on 16 vCPUs (AMD EPYC)."]}}